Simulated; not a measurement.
{"formula": "Y2NiTiO6", "space_group": "P2_1/c", "property": "lattice thermal conductivity", "of": {"temperature_K": 600}, "method": {"name": "the phonons' Boltzmann equation with three-phonon, four-phonon and isotope scattering but none by spins, and wave-like tunnelling between branches, on forces from r²SCAN+U", "program": "The DFT code, phono3py 4.13 and FourPhonon 1.3, with our own scripts for the force constants", "known_error": "In our test of r²SCAN near 300 K on 7 crystals with such strongly damped phonons, it was typically a factor of 1.4 from the measured value, and mostly too low. None of those was a metal or a magnet, or held hydrogen."}, "notes": ["The crystal is taken as perfectly ordered, and any mixing of its elements on one kind of site, as in a solid solution, would usually lower the conductivity, and greatly if their masses differ widely.", "The conductivity is a mean over directions, for the perfect lattice as it is at 0 K, whether or not that survives to this temperature.", "The force constants were fitted to the forces in 36 randomly displaced supercells, with Born charges found by perturbation theory with PBEsol+U, on the crystal as relaxed in that, with a U of 6.2 eV on Ni.", "The forces are those of the antiferromagnetic state that was calculated, at 0 K. Heat that the spins carry is left out, and so is their scattering of phonons. That scattering would lower the lattice's part, above all where the spins are disordered. In our test at 300 K, MnF₂, MnO and MnTe, and NiO and Fe₂O₃ with a U, came out at 0.7 to 1.4 times their measured conductivities, but Cr₂O₃ at 3.4 times.", "The strongest bonds set the cubic forces' share, which says little of a loosely held atom.", "The carriers' medians are weighted by the heat that each mode carries, and that of the free path needn't be the product of the other two. These medians follow whichever modes still carry the heat, so more scattering can raise them.", "Branches are counted from the lowest at each wavevector.", "The phonons' mesh has 315 wavevectors, and a listed mode's share of the heat is that of all its equivalent wavevectors together. The modes nearest Γ also stand for the longer waves that the mesh misses, so their shares, and those of the lowest frequencies, depend on the mesh.", "Tunnelling between branches is in the conductivity, and is left out of the shares of the heat and of the medians.", "The heat capacity and the diffusivity too are the vibrations' alone.", "Wavevectors q are in the reciprocal axes of the conventional cell.", "The remaining notes are on the crystal's structure and ground state.", "In our tests on oxides of divalent Mn or Ni, the gap in r²SCAN with a U was mostly too narrow, by up to 1.8 eV.", "r²SCAN+U can choose the wrong magnetic order, or give one to a crystal that really has none."], "caution": "Some of these results are doubtful; see the notes after them.", "structure": {"cell": {"a": 5.277, "b": 5.607, "c": 9.194, "beta": 124.26}, "sites": [["Y", "4e", 0.2286, 0.0702, 0.7481], ["Ni", "2a", 0, 0, 0], ["Ti", "2d", 0.5, 0, 0.5], ["O", "4e", 0.1441, 0.1868, 0.4451], ["O", "4e", 0.256, 0.7047, 0.4388], ["O", "4e", 0.3707, 0.0422, 0.2562]], "relaxed_in": "r²SCAN+U (U = 2.4 eV on Ni and 1.4 eV on Ti)", "starting_structure": "a calculated one from the Alexandria database"}, "values": {"conductivity_W_per_m_K": 2.9, "conductivity_by_axis_W_per_m_K": {"a": 2.9, "b": 2.8, "c": 2.8}, "principal_conductivities_W_per_m_K": [2.7, 2.8, 3.0], "isotopically_pure_conductivity_W_per_m_K": 2.9, "conductivity_in_100_nm_grains_W_per_m_K": 2.4, "conductivity_by_axis_within_one_100_nm_grain_W_per_m_K": {"a": 2.4, "b": 2.4, "c": 2.3}, "frequency_below_which_heat_is_carried_in_100_nm_grains_cm-1": {"50%": 77, "90%": 271}, "percent_of_heat_by_the_lowest_three_branches_in_100_nm_grains": 68, "lattice_thermal_diffusivity_mm2_per_s": 0.83, "isochoric_heat_capacity_MJ_per_m3_K": 3.44, "heat_carriers": {"median_free_path_nm": 20, "median_speed_km_per_s": 3.5, "median_lifetime_ps": 4.3, "percent_of_heat_capacity_that_carries_half_the_heat": 0.33}, "frequency_below_which_heat_is_carried_cm-1": {"50%": 64, "90%": 219}, "percent_of_heat_by_frequency_cm-1": {"0 to 50": 25, "50 to 100": 49, "100 to 150": 7, "150 to 200": 5, "200 to 250": 4, "250 to 300": 2, "300 to 350": 1, "over 350": 5}, "percent_of_heat_by_branch": {"1": 23, "2": 24, "3": 29, "4": 3, "5": 1, "6": 1, "7 to 60": 20}, "modes_that_carry_the_most_heat": [{"branch": 3, "at": "q = (1/9, 0, 0)", "equivalent_wavevectors": 2, "frequency_cm-1": 61, "speed_km_per_s": 6.9, "lifetime_ps": 12, "percent_of_heat": 5.4}, {"branch": 3, "at": "q = (0, 1/7, 0)", "equivalent_wavevectors": 2, "frequency_cm-1": 63, "speed_km_per_s": 7.0, "lifetime_ps": 9.4, "percent_of_heat": 5.1}, {"branch": 3, "at": "q = (1/9, 0, −1/5)", "equivalent_wavevectors": 2, "frequency_cm-1": 58, "speed_km_per_s": 6.9, "lifetime_ps": 11, "percent_of_heat": 4.8}, {"branch": 2, "at": "q = (0, 1/7, 0)", "equivalent_wavevectors": 2, "frequency_cm-1": 38, "speed_km_per_s": 4.4, "lifetime_ps": 14, "percent_of_heat": 2.9}, {"branch": 3, "at": "q = (0, 1/7, 1/5)", "equivalent_wavevectors": 4, "frequency_cm-1": 91, "speed_km_per_s": 6.6, "lifetime_ps": 3.9, "percent_of_heat": 2.9}, {"branch": 3, "at": "q = (1/9, 1/7, −1/5)", "equivalent_wavevectors": 4, "frequency_cm-1": 85, "speed_km_per_s": 6.7, "lifetime_ps": 3.3, "percent_of_heat": 2.5}, {"branch": 3, "at": "q = (1/9, 1/7, 0)", "equivalent_wavevectors": 4, "frequency_cm-1": 87, "speed_km_per_s": 6.4, "lifetime_ps": 3.5, "percent_of_heat": 2.5}, {"branch": 1, "at": "q = (1/9, 1/7, 0)", "equivalent_wavevectors": 4, "frequency_cm-1": 45, "speed_km_per_s": 3.5, "lifetime_ps": 11, "percent_of_heat": 2.4}], "heat_capacity_weighted_anharmonic_linewidth_percent_of_frequency": 5.2, "cubic_forces_at_classical_thermal_displacements_percent_of_harmonic": 20, "four_phonon_percent_of_heat_carrying_phonons_scattering": 12, "tunnelling_percent_of_conductivity": 25}, "ground_state": {"method": "r²SCAN+U", "program": "dft", "energy_above_hull_meV_per_atom": 0, "magnetic_order": "antiferromagnetic"}, "notes_on_the_results": {"notes": ["The direction of the lowest principal value lies 8° from c.", "The conductivity would be 11% higher without four-phonon scattering, and unchanged in the relaxation-time approximation.", "Our own correction for the longest sound waves, which phono3py's mesh samples poorly, gives 15% of the conductivity.", "The grains' walls are taken to scatter every phonon. The conductivity in grains includes 0.72 W/(m K) of tunnelling, which was calculated again with the walls' scattering added to the modes' widths. The values by axis within one grain include tunnelling.", "Tunnelling isn't calculated again for the mean values without four-phonon scattering and with one isotope of each element, but is held at 0.72 W/(m K).", "By the fitted force constants, the lowest optical mode at Γ is 100 cm⁻¹, with 64% of its kinetic energy on Y, 19% on O and 12% on Ti; and the lowest mode of the waves that double the cell, at q = (0, 0, 1/2), is 80 cm⁻¹, moving the atoms mostly along a, with 52% of its kinetic energy on Y, 22% on O, 13% on Ni and 12% on Ti. A mode can be low because its atoms are heavy, so these shares needn't show which atom is held most loosely.", "At 600 K its phonons are strongly damped. Heat then also shifts their frequencies, which is left out, and can change the value by a third or more.", "A separate calculation of its harmonic spectrum, by frozen waves, found no imaginary mode at its own wavevectors."]}, "run_times": {"this_property": ["Drawing of randomly displaced supercells: 2 s on 4 vCPUs (AMD EPYC).", "r²SCAN+U single point, 40 runs (spin-polarised): from 40 s (120 atoms, 4 k-points) to 4.4 min (160 atoms, 4 k-points) on 16 vCPUs, summing to 57 min.", "PBEsol+U single point, 2 runs (40 atoms, spin-polarised): 21 s (24 k-points) and 34 s (96 k-points) on 16 vCPUs (Intel Xeon).", "PBEsol+U relaxation (40 atoms, 24 k-points, spin-polarised, 6 steps): 22 s on 16 vCPUs (Intel Xeon).", "PBEsol+U single point with band energies, 2 runs (40 atoms, 96 k-points, spin-polarised): 71 s (bands at 56 k-points) and 72 s (bands at 72 k-points) on 16 vCPUs (Intel Xeon).", "PBEsol+U DFPT permittivity and Born charges with their ground state (40 atoms, 24 k-points, further k-points of its own for the field's response, spin-polarised): 2.9 min on 16 vCPUs (Intel Xeon).", "phono3py and FourPhonon, phonon Boltzmann transport with three-phonon scattering and randomly sampled four-phonon processes, after a fit of force constants to given forces (20 atoms, 315 three-phonon q-points): 5.4 min on 16 vCPUs (AMD EPYC).", "Together these used 18 vCPU-hours."]}}